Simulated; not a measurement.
{"formula": "La10Ge3Te3", "space_group": "P-62m", "property": "relaxed structure and formation energy", "method": {"name": "r²SCAN", "program": "dft", "known_error": "On alloys and other crystals with few anions or none in our tests, it missed measured formation enthalpies by 0.05 eV per atom and volumes by 1.5% on average. Its competing phases and elements may have used any of our builds. Put on one zero, their energies agreed within 0.13 meV per atom in nine of ten, but about one magnetic run in fifty ended in another state."}, "notes": ["A learned potential took the relaxation's first steps, and DFT finished it. No distortion of lower symmetry was looked for, except any that an order of spins or orbitals brings, so the crystal may be unstable against one.", "The values with spin–orbit coupling rest on a further run, with no atom moved and the spins started along c. All the others leave it out.", "The hull is built from a list of measured and predicted phases of these elements, in the same method. Most of those were relaxed by a learned potential and then loosely by DFT, which in a few left the potential's cell as it was.", "The states at the Fermi level are averaged over about 0.1 eV.", "A label such as La1 counts that element's sites, in the structure's order.", "The formation energy is relative to double hcp La, diamond Ge and trigonal Te.", "Our list of phases has no other structure of this formula, so none was compared."], "caution": "Some of these results are doubtful; see the notes after them.", "values": {"formation_energy_eV_per_atom": -1.071, "energy_above_hull_meV_per_atom": 79, "cohesive_energy_eV_per_atom": 4.68, "band_gap_eV": 0.0, "states_at_fermi_level_per_eV_per_atom": 0.69, "unenhanced_sommerfeld_coefficient_mJ_per_K2_per_mol_of_atoms": 1.62, "density_g_per_cm3": 6.58, "volume_Å3_per_atom": 31.4, "magnetic_order": "ferromagnetic", "kind_of_order_is_decided_in_this_method": true, "net_moment_μB_per_formula_unit": 3.17, "formation_energy_with_spin_orbit_eV_per_atom": -1.069, "band_gap_with_spin_orbit_eV": 0.0, "states_at_fermi_level_with_spin_orbit_per_eV_per_atom": 0.72, "dimensions_of_bonding": 3, "is_polar": false, "nearest_neighbours_Å": {"La–Ge": 3.14, "La–La": 3.19, "La–Te": 3.19}, "neighbours": {"La1": "3 Ge (2 at 3.14 and 1 at 3.45 Å), 2 Te at 3.52 Å and 10 La (4 at 3.90, 4 at 4.07 and 2 at 4.13 Å)", "La2": "3 Te (2 at 3.19 and 1 at 3.38 Å), 2 Ge at 3.49 Å and 10 La (4 at 3.94, 4 at 4.07 and 2 at 4.14 Å)", "La3": "8 La (2 at 3.19 to 3.40 and 6 at 3.90 to 3.94 Å), 3 Ge at 3.34 Å and 3 Te at 3.37 Å", "Ge": "9 La at 3.14 to 3.49 Å", "Te": "9 La at 3.19 to 3.52 Å"}, "lowest_mixture_of_other_formulas": [{"formula": "La3GeTe2", "space_group": "Fddd", "share_of_atoms": 0.562, "formation_energy_eV_per_atom": -1.659, "structure_is_from": "Alexandria"}, {"formula": "La7Ge3", "space_group": "P6_3mc", "share_of_atoms": 0.312, "formation_energy_eV_per_atom": -0.696, "structure_is_from": "Alexandria"}, {"formula": "La", "share_of_atoms": 0.125}], "energy_above_that_mixture_meV_per_atom": 79}, "structure": {"cell": {"a": 9.386, "c": 6.586}, "sites": [["La", "3f", 0.254, 0, 0], ["La", "3g", 0.7456, 0, 0.5], ["La", "4h", "1/3", "2/3", 0.2419], ["Ge", "3f", 0.6215, 0, 0], ["Te", "3g", 0.3859, 0, 0.5]], "relaxed_in": "r²SCAN", "before_relaxation": {"source": "a calculated one from the Alexandria database", "space_group": "P-62m", "cell": {"a": 9.372, "c": 6.571}, "sites": [["La", "3f", 0.2554, 0, 0], ["La", "3g", 0.7441, 0, 0.5], ["La", "4h", "1/3", "2/3", 0.2423], ["Ge", "3f", 0.6202, 0, 0], ["Te", "3g", 0.3853, 0, 0.5]]}}, "notes_on_the_results": {"notes": ["Through its 2 Te, La1 shares corners with 16 La (La–Te–La 69 to 139°). Through its 3 Te, La2 shares edges with 4 La, and corners with 16 La (La–Te–La 74 to 140°). Through its 3 Te, La3 shares a face with 1 La, edges with 3 La, and corners with 15 La (La–Te–La 69 to 143°). That count leaves out Ge.", "DFT often gives a metal weak moments that the real one lacks, so this one's may not be real."]}, "run_times": {"relaxation_and_ground_state": ["The learned potential PET-MAD, first guess at the structure, which DFT may not use (16 atoms): 13 s on 4 vCPUs (AMD EPYC).", "r²SCAN single point, 3 runs (16 atoms): from 27 s (96 k-points, light settings) to 88 s (96 k-points, spin-polarised, light settings) on 4 vCPUs (AMD EPYC), summing to 3.3 min.", "r²SCAN single point, 19 runs (spin-polarised): from 21 s (16 atoms, 96 k-points, light settings) to 5.3 min (32 atoms, 144 k-points) on 16 vCPUs, summing to 25 min.", "r²SCAN relaxation (16 atoms, 96 k-points, spin-polarised, 6 steps): 95 s on 16 vCPUs (AMD EPYC).", "r²SCAN single point with band energies (16 atoms, 288 k-points, bands at 68 k-points, spin-polarised): 2.3 min on 16 vCPUs (AMD EPYC).", "r²SCAN single point with density of states (16 atoms, 45 k-points, 360-point k-mesh for the density of states, spin-polarised): 49 s on 16 vCPUs (AMD EPYC).", "r²SCAN+SOC single point with density of states (16 atoms, 45 k-points, 360-point k-mesh for the density of states): 2.5 min on 16 vCPUs (AMD EPYC).", "Together these used 8.9 vCPU-hours."]}}